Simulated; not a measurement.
{"material": "amorphous Si₅₈Y₄₂ oxynitride with 37% N", "family": "silicate, aluminate and oxynitride glasses", "design": {"Al": 0, "Mg": 0, "Sr": 0, "La": 0, "Y": 42, "Sc": 0, "Ta": 0, "Ti": 0, "nitrogen": 37}, "nominal_atomic_percent": {"Si": 23.1, "Y": 16.73, "O": 37.91, "N": 22.26}, "method": "A learned potential (a NEP fitted to r²SCAN) cooled 16 melts of about 399 atoms from 3975 K at 7 K/ps in LAMMPS. Anions were kept from pairing in the melts, and any percentage of N in the name is of the anions. The densities and neighbours are the potential's, at 300 K, over the 16 that stayed amorphous. The mean coordination counts the anions around a cation, which lie within 2.1 Å of Si and 3 Å of Y, or 0.1 Å more for nitrogen. The neighbours are counted in the same way. The rest are means over small cells, which the potential quenched faster. r²SCAN in the DFT code relaxed the atoms without spin, in a cell whose volume the potential had set, and HSE06 was run on the result. A gap lies between a cell's highest filled and lowest empty levels at Γ, so tail and defect states count. The formation energy is from the elements' crystals and O₂ and N₂ molecules, with no correction. The quench is many orders of magnitude faster than any real melt's, and the glass has no hydrogen or pores, so a deposited film may be denser or lighter. This composition may crystallise, unmix or lose nitrogen when it is really melted.", "check_against_measurements": {"summary": "This method's density was compared with 56 measurements on bulk silicate, aluminate and oxynitride glasses, of which 23 were new after the potential's last refit. It was 4% low on average and 11% low at worst, in the only glass with Ta, and a change between two glasses was off by 3.7% (root mean square). Only one glass had Ti, and every one with nitrogen also had Mg, Sr, Sc, Y or La. The number density is the same quantity over the known mean mass, so it has the same errors. No deposited film was compared, and nor was any gap, formation energy or coordination number.", "properties": {"density": {"bar": "met", "least_change_taken_as_resolved": "8%"}, "number density": {"bar": "met", "least_change_taken_as_resolved": "8%"}}}, "density_g_per_cm3": {"mean": 3.918, "standard_error": 0.007}, "atoms_per_nm3": {"mean": 77.222, "standard_error": 0.14}, "mean_coordination": {"mean": 5.099, "standard_error": 0.01}, "formation_energy_ev_per_atom": {"mean": -2.566, "standard_error": 0.011}, "r2scan_gap_ev": {"mean": 3.517, "standard_error": 0.093}, "hse06_gap_ev": {"mean": 4.389, "standard_error": 0.093}, "each_glass_density_g_per_cm3": [3.942, 3.905, 3.912, 3.928, 3.92, 3.958, 3.922, 3.901, 3.846, 3.888, 3.96, 3.884, 3.943, 3.912, 3.933, 3.935], "neighbours": {"Si": {"O": {"number": 1.902, "distance_angstrom": 1.657}, "N": {"number": 2.098, "distance_angstrom": 1.726}}, "Y": {"O": {"number": 4.585, "distance_angstrom": 2.377}, "N": {"number": 2.028, "distance_angstrom": 2.51}}}, "small_cells": {"asked": 6, "relaxed": 6, "with_hse06": 6, "whose_relaxation_ended_early": 0, "with_crystalline_order": 0}, "run_times": ["a learned potential's quench at 7 K/ps in LAMMPS, 4 melts to a run, 4 runs (399 to 402 atoms): 2,949 to 3,337 s each on 4 vCPUs (AMD EPYC, Intel Xeon).", "a learned potential's quench of 6 small cells in LAMMPS (78 atoms): 191 s on 4 vCPUs (AMD EPYC).", "r²SCAN relaxation, 6 runs (78 to 83 atoms): 16 to 39 s each on 16 vCPUs (AMD EPYC, Intel Xeon).", "r²SCAN single point, 6 runs (78 to 83 atoms): 5 to 14 s each on 16 vCPUs (AMD EPYC, Intel Xeon).", "HSE06 single point, 6 runs (78 to 83 atoms): 14 to 22 s each on 16 vCPUs (AMD EPYC, Intel Xeon)."]}